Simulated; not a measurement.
{"formula": "Fe3Ir", "space_group": "P2/m", "property": "magnetic ground state among collinear orders", "method": {"name": "r²SCAN", "program": "dft", "known_error": "On metals of V to Ni other than oxides and halides in our tests, it told rightly whether a magnet has a net moment or is an antiferromagnet in 82 of 96, made strong magnets' net moments 14% too large on average, and gave moments to 13 of 22 that have no magnetic order. Its competing phases and elements may have used any of our builds. Put on one zero, their energies agreed within 0.13 meV per atom in nine of ten, but about one magnetic run in fifty ended in another state."}, "notes": ["The moments are spins alone, and a site's is that within a sphere whose radius is about 0.4 of its atom's shortest bond.", "A label such as Fe1 counts that element's sites, in the structure's order.", "The values with spin–orbit coupling rest on a further run, with no atom moved and the spins started along c. All the others leave it out.", "Moments that are too large can reverse the polarisation's sign, as they do in iron.", "r²SCAN puts the magnetic metals Cr, Fe and Co too low in energy beside many of their compounds, so one that has been made can seem unstable, most of all where that element is among its competing phases.", "In our tests r²SCAN made most magnetic metals' net moments too large, a few by over half. A weak moment can be several times too large, and even a large one may not be real.", "The magnetic orders were compared without spin–orbit coupling, which is strong on Ir, and can change which is lowest."], "caution": "Some of these results are doubtful; see the notes after them.", "values": {"magnetic_order": "ferromagnetic", "kind_of_order_is_decided_in_this_method": true, "net_moment_μB_per_formula_unit": 9.53, "magnetisation_T": 2.17, "site_moments_μB": {"Fe1": 2.96, "Fe2": 3.01, "Ir": 0.89}, "spin_polarisation_at_fermi_level_percent": -13, "with_spin_orbit": {"sizes_of_spin_moments_μB": {"Fe": 2.99, "Ir": 0.86}, "net_spin_moment_μB_per_formula_unit": 9.48}, "without_it_on_the_same_k_points": {"sizes_of_spin_moments_μB": {"Fe": 3.0, "Ir": 0.89}, "net_spin_moment_μB_per_formula_unit": 9.53}, "list_of_orders": [{"order": "parallel spins", "energy_meV_per_magnetic_atom": 0}, {"order": "spins opposed in none of the Fe2–Fe2 pairs at 2.48 Å, none of the Fe1–Fe2 pairs at 2.50 Å, all of the Fe2–Fe2 pairs at 2.58 Å and none of the Fe1–Fe1 pairs at 2.62 Å", "energy_meV_per_magnetic_atom": 117}, {"order": "spins opposed in none of the Fe2–Fe2 pairs at 2.48 Å, half of the Fe1–Fe2 pairs at 2.50 Å, none of the Fe2–Fe2 pairs at 2.58 Å and none of the Fe1–Fe1 pairs at 2.62 Å", "energy_meV_per_magnetic_atom": 198}, {"order": "spins opposed in all of the Fe2–Fe2 pairs at 2.48 Å, none of the Fe1–Fe2 pairs at 2.50 Å, none of the Fe2–Fe2 pairs at 2.58 Å and all of the Fe1–Fe1 pairs at 2.62 Å", "energy_meV_per_magnetic_atom": 268}]}, "structure": {"cell": {"a": 2.624, "b": 4.105, "c": 4.83, "beta": 100.53}, "sites": [["Fe", "1a", 0, 0, 0], ["Fe", "2n", 0.2424, 0.5, 0.7573], ["Ir", "1g", 0.5, 0, 0.5]], "relaxed_in": "r²SCAN", "starting_structure": "a calculated one from the Alexandria database"}, "ground_state": {"method": "r²SCAN", "program": "dft", "energy_above_hull_meV_per_atom": 61}, "notes_on_the_results": {"notes": ["By their coarse meshes of k-points, the list's energies can be several meV off.", "The polarisation is averaged over about 0.1 eV, and is negative since it favours the minority spin.", "The crystal lies 61 meV per atom above another structure of this formula, one built by analogy with a form of Fe₃Co, in space group P4/mmm.", "This is the lowest state found from 19 collinear starts. The list's distances and energies, per Fe, are from rougher runs with fewer k-points, on the structure relaxed from parallel spins. With the two compared states relaxed and with the full k-points, the best other state lies 111 meV per Fe higher. The list leaves out further states, from +257 up."]}}